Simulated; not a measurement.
{"series": "A free film of a compound in the phase polar orthorhombic (Pca2₁) with (011) faces, 8 layers of cations thick, at its crystal's own lattice, with 1 × (OH⁻ added on the polarisation's positive face and H⁺ added on its negative one) in the cell", "what_changes": "the compound", "about": "These values are gathered from the members' own records, and the series may have further members that aren't given here. A pair of members is compared in the methods that have both. The methods disagree on it if two put it in opposite orders, each by more than any stated margin, and it's otherwise too close to tell if one is within that margin. Signs are counted likewise. A percentage is null where the mean size is within the margin. Agreement between methods doesn't show that they're right.", "quantities": [{"quantity": "the mean surface energy of its two faces, against free H2O at 0 K, in J/m²", "methods_and_checks": ["Single points, in VASP unless another code is named, on r²SCAN+rVV10 structures that the learned potential PET-MAD searched, at 0 K with static nuclei. One-shot HSE06 is HSE06's energy and levels on r²SCAN+rVV10's orbitals, without self-consistency. It hasn't been checked against measurements. A search with twice the effort, from another seed, found a lower form, by over 0.02 J/m², in 3 of 34 films with an ending or moved ions that keep their phase. The largest gain was 0.09 J/m², or 8% of their mean surface energy. The records give the forms so found, but a film with no such start may have missed as much."], "members": [{"member": "HfO2", "note": "The bare film that its change counts from is only metastable, 0.36 J/m² over one that has left the phase, in r²SCAN+rVV10.", "r²SCAN+rVV10": 1.474, "r²SCAN": 1.242, "PBEsol": 1.147, "LDA": 1.307, "one-shot HSE06": 1.133, "HSE06": 1.128}, {"member": "ZrO2", "note": "The bare film that its change counts from is only metastable, 0.37 J/m² over one that has left the phase, in r²SCAN+rVV10.", "r²SCAN+rVV10": 1.339, "r²SCAN": 1.127, "PBEsol": 1.049, "LDA": 1.21, "one-shot HSE06": 1.049, "HSE06": 1.046}, {"member": "Hf0.5Zr0.5O2", "note": "The bare film that its change counts from is only metastable, 0.35 J/m² over one that has left the phase, in r²SCAN+rVV10.", "r²SCAN+rVV10": 1.395, "r²SCAN": 1.174, "PBEsol": 1.088, "LDA": 1.248, "one-shot HSE06": 1.082, "HSE06": 1.079}], "agreement": {"margin": 0.02, "all methods": {"on_each_member's_sign": {"agree": 3, "disagree": 0}, "on_each_pair's_order": {"agree": 3, "disagree": 0}}, "r²SCAN against r²SCAN+rVV10": {"on_each_member's_sign": {"agree": 3, "disagree": 0}, "on_each_pair's_order": {"agree": 3, "disagree": 0}, "mean_difference": -0.222, "mean_absolute_difference_as_percent_of_the_mean_size": 15.8, "mean_absolute_difference_in_changes_between_members_as_percent_of_their_mean_size": 14.8}, "PBEsol against r²SCAN+rVV10": {"on_each_member's_sign": {"agree": 3, "disagree": 0}, "on_each_pair's_order": {"agree": 3, "disagree": 0}, "mean_difference": -0.308, "mean_absolute_difference_as_percent_of_the_mean_size": 22.0, "mean_absolute_difference_in_changes_between_members_as_percent_of_their_mean_size": 27.4}, "LDA against r²SCAN+rVV10": {"on_each_member's_sign": {"agree": 3, "disagree": 0}, "on_each_pair's_order": {"agree": 3, "disagree": 0}, "mean_difference": -0.148, "mean_absolute_difference_as_percent_of_the_mean_size": 10.5, "mean_absolute_difference_in_changes_between_members_as_percent_of_their_mean_size": 28.1}, "one-shot HSE06 against r²SCAN+rVV10": {"on_each_member's_sign": {"agree": 3, "disagree": 0}, "on_each_pair's_order": {"agree": 3, "disagree": 0}, "mean_difference": -0.315, "mean_absolute_difference_as_percent_of_the_mean_size": 22.4, "mean_absolute_difference_in_changes_between_members_as_percent_of_their_mean_size": 37.8}, "HSE06 against r²SCAN+rVV10": {"on_each_member's_sign": {"agree": 3, "disagree": 0}, "on_each_pair's_order": {"agree": 3, "disagree": 0}, "mean_difference": -0.318, "mean_absolute_difference_as_percent_of_the_mean_size": 22.7, "mean_absolute_difference_in_changes_between_members_as_percent_of_their_mean_size": 39.3}}}, {"quantity": "the film's energy over the compound's usual crystal, against free H2O at 0 K, in meV per cation", "methods_and_checks": ["Single points, in VASP unless another code is named, on r²SCAN+rVV10 structures that the learned potential PET-MAD searched, at 0 K with static nuclei. One-shot HSE06 is HSE06's energy and levels on r²SCAN+rVV10's orbitals, without self-consistency. It hasn't been checked against measurements. A search with twice the effort, from another seed, found a lower form, by over 0.02 J/m², in 3 of 34 films with an ending or moved ions that keep their phase. The largest gain was 0.09 J/m², or 8% of their mean surface energy. The records give the forms so found, but a film with no such start may have missed as much."], "members": [{"member": "HfO2", "note": "The bare film that its change counts from is only metastable, 0.36 J/m² over one that has left the phase, in r²SCAN+rVV10.", "r²SCAN+rVV10": 471.8, "r²SCAN": 421.6, "PBEsol": 392.3, "LDA": 427.3, "one-shot HSE06": 400.0, "HSE06": 399.2}, {"member": "ZrO2", "note": "The bare film that its change counts from is only metastable, 0.37 J/m² over one that has left the phase, in r²SCAN+rVV10.", "r²SCAN+rVV10": 430.0, "r²SCAN": 382.6, "PBEsol": 361.9, "LDA": 397.3, "one-shot HSE06": 371.9, "HSE06": 371.5}, {"member": "Hf0.5Zr0.5O2", "note": "The bare film that its change counts from is only metastable, 0.35 J/m² over one that has left the phase, in r²SCAN+rVV10.", "r²SCAN+rVV10": 446.7, "r²SCAN": 397.9, "PBEsol": 373.5, "LDA": 408.2, "one-shot HSE06": 382.4, "HSE06": 382.1}], "agreement": {"margin": 3.0, "all methods": {"on_each_member's_sign": {"agree": 3, "disagree": 0}, "on_each_pair's_order": {"agree": 3, "disagree": 0}}, "r²SCAN against r²SCAN+rVV10": {"on_each_member's_sign": {"agree": 3, "disagree": 0}, "on_each_pair's_order": {"agree": 3, "disagree": 0}, "mean_difference": -48.8, "mean_absolute_difference_as_percent_of_the_mean_size": 10.9, "mean_absolute_difference_in_changes_between_members_as_percent_of_their_mean_size": 6.7}, "PBEsol against r²SCAN+rVV10": {"on_each_member's_sign": {"agree": 3, "disagree": 0}, "on_each_pair's_order": {"agree": 3, "disagree": 0}, "mean_difference": -73.6, "mean_absolute_difference_as_percent_of_the_mean_size": 16.4, "mean_absolute_difference_in_changes_between_members_as_percent_of_their_mean_size": 27.3}, "LDA against r²SCAN+rVV10": {"on_each_member's_sign": {"agree": 3, "disagree": 0}, "on_each_pair's_order": {"agree": 3, "disagree": 0}, "mean_difference": -38.6, "mean_absolute_difference_as_percent_of_the_mean_size": 8.6, "mean_absolute_difference_in_changes_between_members_as_percent_of_their_mean_size": 28.2}, "one-shot HSE06 against r²SCAN+rVV10": {"on_each_member's_sign": {"agree": 3, "disagree": 0}, "on_each_pair's_order": {"agree": 3, "disagree": 0}, "mean_difference": -64.7, "mean_absolute_difference_as_percent_of_the_mean_size": 14.4, "mean_absolute_difference_in_changes_between_members_as_percent_of_their_mean_size": 32.8}, "HSE06 against r²SCAN+rVV10": {"on_each_member's_sign": {"agree": 3, "disagree": 0}, "on_each_pair's_order": {"agree": 3, "disagree": 0}, "mean_difference": -65.2, "mean_absolute_difference_as_percent_of_the_mean_size": 14.5, "mean_absolute_difference_in_changes_between_members_as_percent_of_their_mean_size": 33.7}}}, {"quantity": "the film's gap, in eV", "methods_and_checks": ["Single points, in VASP unless another code is named, on r²SCAN+rVV10 structures that the learned potential PET-MAD searched, at 0 K with static nuclei. One-shot HSE06 is HSE06's energy and levels on r²SCAN+rVV10's orbitals, without self-consistency. The crystals' ionisation energies in HSE06, one-shot or self-consistent, against 9 from photoemission on oxides and GaN: 7% off on average (our mark is 10%), and 3 are too large in size; the changes between them are 71% off (mark 50%), and 24 of 27 go the right way. This missed our marks. A search with twice the effort, from another seed, found a lower form, by over 0.02 J/m², in 3 of 34 films with an ending or moved ions that keep their phase. The largest gain was 0.09 J/m², or 8% of their mean surface energy. The records give the forms so found, but a film with no such start may have missed as much. With hydrogen on the faces, the levels depend on which of several nearly tied arrangements is lowest. In 33 of our first 94 watered films with several forms, those within 0.1 eV of each other differed by over 0.5 eV in the vacuum's step, and by up to 1.9 eV, or 30% of an ionisation energy. One-shot gaps are wider than self-consistent ones by 10% in TiO2, 32% in CeO2, and within 5% of them in our other compounds that had both."], "members": [{"member": "HfO2", "note": "The bare film that its change counts from is only metastable, 0.36 J/m² over one that has left the phase, in r²SCAN+rVV10.", "r²SCAN+rVV10": 4.07, "one-shot HSE06": 5.16, "HSE06": 4.92}, {"member": "ZrO2", "note": "The bare film that its change counts from is only metastable, 0.37 J/m² over one that has left the phase, in r²SCAN+rVV10.", "r²SCAN+rVV10": 3.82, "one-shot HSE06": 5.01, "HSE06": 4.79}, {"member": "Hf0.5Zr0.5O2", "note": "The bare film that its change counts from is only metastable, 0.35 J/m² over one that has left the phase, in r²SCAN+rVV10.", "r²SCAN+rVV10": 3.97, "one-shot HSE06": 5.16, "HSE06": 4.94}], "agreement": {"margin": 0.05, "all methods": {"on_each_member's_sign": {"agree": 3, "disagree": 0}, "on_each_pair's_order": {"agree": 2, "disagree": 0, "too_close_to_tell": 1}}, "one-shot HSE06 against r²SCAN+rVV10": {"on_each_member's_sign": {"agree": 3, "disagree": 0}, "on_each_pair's_order": {"agree": 2, "disagree": 0, "too_close_to_tell": 1}, "mean_difference": 1.16, "mean_absolute_difference_as_percent_of_the_mean_size": 29.3, "mean_absolute_difference_in_changes_between_members_as_percent_of_their_mean_size": 40.0}, "HSE06 against r²SCAN+rVV10": {"on_each_member's_sign": {"agree": 3, "disagree": 0}, "on_each_pair's_order": {"agree": 2, "disagree": 0, "too_close_to_tell": 1}, "mean_difference": 0.93, "mean_absolute_difference_as_percent_of_the_mean_size": 23.5, "mean_absolute_difference_in_changes_between_members_as_percent_of_their_mean_size": 48.0}}}, {"quantity": "the crystal's ionisation energy through the film's faces, as their mean, in eV", "methods_and_checks": ["Single points, in VASP unless another code is named, on r²SCAN+rVV10 structures that the learned potential PET-MAD searched, at 0 K with static nuclei. One-shot HSE06 is HSE06's energy and levels on r²SCAN+rVV10's orbitals, without self-consistency. The crystals' ionisation energies in HSE06, one-shot or self-consistent, against 9 from photoemission on oxides and GaN: 7% off on average (our mark is 10%), and 3 are too large in size; the changes between them are 71% off (mark 50%), and 24 of 27 go the right way. This missed our marks. A search with twice the effort, from another seed, found a lower form, by over 0.02 J/m², in 3 of 34 films with an ending or moved ions that keep their phase. The largest gain was 0.09 J/m², or 8% of their mean surface energy. The records give the forms so found, but a film with no such start may have missed as much. With hydrogen on the faces, the levels depend on which of several nearly tied arrangements is lowest. In 33 of our first 94 watered films with several forms, those within 0.1 eV of each other differed by over 0.5 eV in the vacuum's step, and by up to 1.9 eV, or 30% of an ionisation energy. One-shot gaps are wider than self-consistent ones by 10% in TiO2, 32% in CeO2, and within 5% of them in our other compounds that had both."], "members": [{"member": "HfO2", "note": "The bare film that its change counts from is only metastable, 0.36 J/m² over one that has left the phase, in r²SCAN+rVV10.", "r²SCAN+rVV10": 6.84, "one-shot HSE06": 7.59, "HSE06": 7.59}, {"member": "ZrO2", "note": "The bare film that its change counts from is only metastable, 0.37 J/m² over one that has left the phase, in r²SCAN+rVV10.", "r²SCAN+rVV10": 6.69, "one-shot HSE06": 7.44, "HSE06": 7.43}, {"member": "Hf0.5Zr0.5O2", "note": "The bare film that its change counts from is only metastable, 0.35 J/m² over one that has left the phase, in r²SCAN+rVV10.", "r²SCAN+rVV10": 6.77, "one-shot HSE06": 7.52, "HSE06": 7.51}], "agreement": {"margin": 0.05, "all methods": {"on_each_member's_sign": {"agree": 3, "disagree": 0}, "on_each_pair's_order": {"agree": 3, "disagree": 0}}, "one-shot HSE06 against r²SCAN+rVV10": {"on_each_member's_sign": {"agree": 3, "disagree": 0}, "on_each_pair's_order": {"agree": 3, "disagree": 0}, "mean_difference": 0.75, "mean_absolute_difference_as_percent_of_the_mean_size": 11.1, "mean_absolute_difference_in_changes_between_members_as_percent_of_their_mean_size": 0.0}, "HSE06 against r²SCAN+rVV10": {"on_each_member's_sign": {"agree": 3, "disagree": 0}, "on_each_pair's_order": {"agree": 3, "disagree": 0}, "mean_difference": 0.743, "mean_absolute_difference_as_percent_of_the_mean_size": 11.0, "mean_absolute_difference_in_changes_between_members_as_percent_of_their_mean_size": 6.7}}}, {"quantity": "the energy of the change from the bare film, against free H2O at 0 K, in eV for each pair of charges", "methods_and_checks": ["Single points, in VASP unless another code is named, on r²SCAN+rVV10 structures that the learned potential PET-MAD searched, at 0 K with static nuclei. One-shot HSE06 is HSE06's energy and levels on r²SCAN+rVV10's orbitals, without self-consistency. It hasn't been checked against measurements. A search with twice the effort, from another seed, found a lower form, by over 0.02 J/m², in 3 of 34 films with an ending or moved ions that keep their phase. The largest gain was 0.09 J/m², or 8% of their mean surface energy. The records give the forms so found, but a film with no such start may have missed as much."], "members": [{"member": "HfO2", "note": "The bare film that its change counts from is only metastable, 0.36 J/m² over one that has left the phase, in r²SCAN+rVV10.", "r²SCAN+rVV10": -3.163, "r²SCAN": -2.995, "PBEsol": -2.81, "LDA": -3.119, "one-shot HSE06": -2.773, "HSE06": -2.761}, {"member": "ZrO2", "note": "The bare film that its change counts from is only metastable, 0.37 J/m² over one that has left the phase, in r²SCAN+rVV10.", "r²SCAN+rVV10": -2.824, "r²SCAN": -2.661, "PBEsol": -2.476, "LDA": -2.794, "one-shot HSE06": -2.449, "HSE06": -2.451}, {"member": "Hf0.5Zr0.5O2", "note": "The bare film that its change counts from is only metastable, 0.35 J/m² over one that has left the phase, in r²SCAN+rVV10.", "r²SCAN+rVV10": -2.992, "r²SCAN": -2.823, "PBEsol": -2.638, "LDA": -2.949, "one-shot HSE06": -2.592, "HSE06": -2.582}], "agreement": {"margin": 0.03, "all methods": {"on_each_member's_sign": {"agree": 3, "disagree": 0}, "on_each_pair's_order": {"agree": 3, "disagree": 0}}, "r²SCAN against r²SCAN+rVV10": {"on_each_member's_sign": {"agree": 3, "disagree": 0}, "on_each_pair's_order": {"agree": 3, "disagree": 0}, "mean_difference": 0.167, "mean_absolute_difference_as_percent_of_the_mean_size": 5.6, "mean_absolute_difference_in_changes_between_members_as_percent_of_their_mean_size": 1.8}, "PBEsol against r²SCAN+rVV10": {"on_each_member's_sign": {"agree": 3, "disagree": 0}, "on_each_pair's_order": {"agree": 3, "disagree": 0}, "mean_difference": 0.352, "mean_absolute_difference_as_percent_of_the_mean_size": 11.7, "mean_absolute_difference_in_changes_between_members_as_percent_of_their_mean_size": 1.8}, "LDA against r²SCAN+rVV10": {"on_each_member's_sign": {"agree": 3, "disagree": 0}, "on_each_pair's_order": {"agree": 3, "disagree": 0}, "mean_difference": 0.039, "mean_absolute_difference_as_percent_of_the_mean_size": 1.3, "mean_absolute_difference_in_changes_between_members_as_percent_of_their_mean_size": 4.1}, "one-shot HSE06 against r²SCAN+rVV10": {"on_each_member's_sign": {"agree": 3, "disagree": 0}, "on_each_pair's_order": {"agree": 3, "disagree": 0}, "mean_difference": 0.388, "mean_absolute_difference_as_percent_of_the_mean_size": 13.0, "mean_absolute_difference_in_changes_between_members_as_percent_of_their_mean_size": 7.4}, "HSE06 against r²SCAN+rVV10": {"on_each_member's_sign": {"agree": 3, "disagree": 0}, "on_each_pair's_order": {"agree": 3, "disagree": 0}, "mean_difference": 0.395, "mean_absolute_difference_as_percent_of_the_mean_size": 13.2, "mean_absolute_difference_in_changes_between_members_as_percent_of_their_mean_size": 10.9}}}, {"quantity": "the mean surface stress, in N/m", "methods_and_checks": ["Single points, in VASP unless another code is named, on r²SCAN+rVV10 structures that the learned potential PET-MAD searched, at 0 K with static nuclei. One-shot HSE06 is HSE06's energy and levels on r²SCAN+rVV10's orbitals, without self-consistency. It hasn't been checked against measurements. A search with twice the effort, from another seed, found a lower form, by over 0.02 J/m², in 3 of 34 films with an ending or moved ions that keep their phase. The largest gain was 0.09 J/m², or 8% of their mean surface energy. The records give the forms so found, but a film with no such start may have missed as much."], "members": [{"member": "HfO2", "note": "The bare film that its change counts from is only metastable, 0.36 J/m² over one that has left the phase, in r²SCAN+rVV10.", "r²SCAN+rVV10": 1.89}, {"member": "ZrO2", "note": "The bare film that its change counts from is only metastable, 0.37 J/m² over one that has left the phase, in r²SCAN+rVV10.", "r²SCAN+rVV10": 1.78}, {"member": "Hf0.5Zr0.5O2", "note": "The bare film that its change counts from is only metastable, 0.35 J/m² over one that has left the phase, in r²SCAN+rVV10.", "r²SCAN+rVV10": 1.77}]}, {"quantity": "the vacuum's level beside the polarisation's negative face, over that beside its positive one, in eV", "methods_and_checks": ["Single points, in VASP unless another code is named, on r²SCAN+rVV10 structures that the learned potential PET-MAD searched, at 0 K with static nuclei. One-shot HSE06 is HSE06's energy and levels on r²SCAN+rVV10's orbitals, without self-consistency. It hasn't been checked against measurements. A search with twice the effort, from another seed, found a lower form, by over 0.02 J/m², in 3 of 34 films with an ending or moved ions that keep their phase. The largest gain was 0.09 J/m², or 8% of their mean surface energy. The records give the forms so found, but a film with no such start may have missed as much. With hydrogen on the faces, the levels depend on which of several nearly tied arrangements is lowest. In 33 of our first 94 watered films with several forms, those within 0.1 eV of each other differed by over 0.5 eV in the vacuum's step, and by up to 1.9 eV, or 30% of an ionisation energy."], "members": [{"member": "HfO2", "note": "The bare film that its change counts from is only metastable, 0.36 J/m² over one that has left the phase, in r²SCAN+rVV10.", "r²SCAN+rVV10": -1.31, "r²SCAN": -1.33, "PBEsol": -1.17, "LDA": -1.11}, {"member": "ZrO2", "note": "The bare film that its change counts from is only metastable, 0.37 J/m² over one that has left the phase, in r²SCAN+rVV10.", "r²SCAN+rVV10": -1.14, "r²SCAN": -1.15, "PBEsol": -0.99, "LDA": -0.96}, {"member": "Hf0.5Zr0.5O2", "note": "The bare film that its change counts from is only metastable, 0.35 J/m² over one that has left the phase, in r²SCAN+rVV10.", "r²SCAN+rVV10": -1.24, "r²SCAN": -1.26, "PBEsol": -1.1, "LDA": -1.05}], "agreement": {"margin": 0.05, "all methods": {"on_each_member's_sign": {"agree": 3, "disagree": 0}, "on_each_pair's_order": {"agree": 3, "disagree": 0}}, "r²SCAN against r²SCAN+rVV10": {"on_each_member's_sign": {"agree": 3, "disagree": 0}, "on_each_pair's_order": {"agree": 3, "disagree": 0}, "mean_difference": -0.0167, "mean_absolute_difference_as_percent_of_the_mean_size": 1.4, "mean_absolute_difference_in_changes_between_members_as_percent_of_their_mean_size": 5.9}, "PBEsol against r²SCAN+rVV10": {"on_each_member's_sign": {"agree": 3, "disagree": 0}, "on_each_pair's_order": {"agree": 3, "disagree": 0}, "mean_difference": 0.143, "mean_absolute_difference_as_percent_of_the_mean_size": 11.7, "mean_absolute_difference_in_changes_between_members_as_percent_of_their_mean_size": 5.9}, "LDA against r²SCAN+rVV10": {"on_each_member's_sign": {"agree": 3, "disagree": 0}, "on_each_pair's_order": {"agree": 3, "disagree": 0}, "mean_difference": 0.19, "mean_absolute_difference_as_percent_of_the_mean_size": 15.4, "mean_absolute_difference_in_changes_between_members_as_percent_of_their_mean_size": 11.8}}}, {"quantity": "the polar shift in the film's middle, as a percentage of the crystal's", "methods_and_checks": ["Single points, in VASP unless another code is named, on r²SCAN+rVV10 structures that the learned potential PET-MAD searched, at 0 K with static nuclei. One-shot HSE06 is HSE06's energy and levels on r²SCAN+rVV10's orbitals, without self-consistency. It hasn't been checked against measurements. A search with twice the effort, from another seed, found a lower form, by over 0.02 J/m², in 3 of 34 films with an ending or moved ions that keep their phase. The largest gain was 0.09 J/m², or 8% of their mean surface energy. The records give the forms so found, but a film with no such start may have missed as much. With hydrogen on the faces, the levels depend on which of several nearly tied arrangements is lowest. In 33 of our first 94 watered films with several forms, those within 0.1 eV of each other differed by over 0.5 eV in the vacuum's step, and by up to 1.9 eV, or 30% of an ionisation energy."], "members": [{"member": "HfO2", "note": "The bare film that its change counts from is only metastable, 0.36 J/m² over one that has left the phase, in r²SCAN+rVV10.", "r²SCAN+rVV10": 106.0}, {"member": "ZrO2", "note": "The bare film that its change counts from is only metastable, 0.37 J/m² over one that has left the phase, in r²SCAN+rVV10.", "r²SCAN+rVV10": 106.0}, {"member": "Hf0.5Zr0.5O2", "note": "The bare film that its change counts from is only metastable, 0.35 J/m² over one that has left the phase, in r²SCAN+rVV10.", "r²SCAN+rVV10": 105.0}]}]}